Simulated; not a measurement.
{"formula": "ZrPd2P2", "space_group": "P-3m1", "property": "orbital make-up of the electronic states", "method": {"name": "r²SCAN, with Löwdin's projections of the states", "program": "our DFT code", "known_error": "In our tests on 61 crystals, our DFT code and VASP agreed within 0.05 eV on a centre and 1 point on a share nine times in ten, but another choice of orbitals often changes a share by 10 to 60% of itself, and typically moves a centre by 0.1 eV, or by 0.3 for an early metal's d and 0.7 for a metal's p."}, "notes": ["Our DFT code projects the states on free atoms' orbitals, made orthogonal by Löwdin's method, and our own script averages over energy, so counts and shares are approximate.", "A shell's centre is the mean energy of the middle 80% of its filled states, over all its element's atoms, and its marks are the means around their 10% and 90% points. Its count includes its share of the bonds, so a formally empty shell has one too.", "Energies are from the Fermi level, and states are counted down to −12 eV, or −17 for Zr 4d and P 3p. A shell may have gaps between its marks, so its centre is a mean and needn't be a level. Weight in a distant band can pull a mark far out, and the centre too.", "Densities of states are of both spins, and are converged to about 5%, except beside narrow peaks and in dips. Those at the Fermi level are averaged over about 0.1 eV, so beside a steep edge they take in its tail.", "The rest of the states lies in shells that aren't named, such as most elements' outer s, or in no orbital, as between the atoms. Most metals' empty p shells aren't projected on, so their neighbours' counts and shares take in part of that weight."], "values": {"filled_shells": {"Zr 4d": {"electrons_per_atom": 3.1, "centre_eV": -3.07, "lower_mark_eV": null, "upper_mark_eV": -0.6}, "Pd 4d": {"electrons_per_atom": 9.2, "centre_eV": -3.99, "lower_mark_eV": -6.0, "upper_mark_eV": -1.7}, "P 3p": {"electrons_per_atom": 3.7, "centre_eV": -4.45, "lower_mark_eV": -6.4, "upper_mark_eV": -0.9}}, "states_at_the_fermi_level_per_eV_per_atom": 0.65, "mean_states_per_eV_per_atom_in_ranges_from_the_fermi_level": {"−1.5 to 0 eV": 0.54, "−0.3 to 0 eV": 0.59, "0 to 0.3 eV": 0.63, "0 to 1.5 eV": 0.3}, "shares_at_the_fermi_level_percent": {"Pd 4d": 37, "P 3p": 36, "Zr 4d": 18, "the rest": 9}, "states_at_the_fermi_level_per_eV_per_atom_of_its_element": {"Zr 4d": 0.6, "Pd 4d": 0.59, "P 3p": 0.59}}, "structure": {"cell": {"a": 3.904, "c": 6.272}, "sites": [["Zr", "1a", 0, 0, 0], ["Pd", "2d", "1/3", "2/3", 0.3586], ["P", "2d", "1/3", "2/3", 0.7585]], "relaxed_in": "r²SCAN", "starting_structure": "a calculated one, made by putting other elements into a structure from the Materials Project or the Crystallography Open Database and relaxing it with the learned potential PET-OMat"}, "ground_state": {"method": "r²SCAN", "program": "our DFT code", "energy_above_hull_meV_per_atom": 25, "magnetic_order": "none"}, "notes_on_the_results": {"notes": ["Part of Zr 4d lies far down, among the s bands, which pull its lower mark down to −8.1 eV, so that isn't given as a value.", "Within 1.5 eV of the Fermi level the density of states, per eV and atom and averaged over about 0.1 eV, is highest (0.79) at −1.15 eV. Within 1.5 eV of the Fermi level it is lowest (0.071) at +1.15 eV."]}, "run_times": {"this_property": ["Our DFT code, r²SCAN single point with density of states (5 atoms, 726 k-points, 3,971-point k-mesh for the density of states): 24 s on 4 vCPUs (AMD EPYC)."]}}